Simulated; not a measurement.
{"formula": "Ca2Pt7AlP3", "space_group": "I-4m2", "property": "plasma frequency and Fermi velocity", "method": {"name": "r²SCAN", "program": "The DFT code and BoltzTraP2 26.3.1", "known_error": "In our tests on 28 metals, its plasma frequencies missed the measured ones by 13% in the median and were mostly too high, most of all in the magnets Fe and FeSn, at 1.7 and 2.6 times the measured."}, "notes": ["BoltzTraP2 interpolated the bands from 245 irreducible k-points. The sums over the Fermi surface are at 300 K, without spin–orbit coupling. The plasma frequency is Drude's, unscreened. All electrons are taken to have one mean free path λ, which isn't calculated. Correlations that make electrons heavier are left out."], "structure": {"cell": {"a": 4.008, "c": 26.998}, "sites": [["Ca", "4e", 0, 0, 0.3339], ["Pt", "2a", 0, 0, 0], ["Pt", "4e", 0, 0, 0.2064], ["Pt", "4f", 0, 0.5, 0.0711], ["Pt", "4f", 0, 0.5, 0.5731], ["Al", "2b", 0, 0, 0.5], ["P", "2c", 0, 0.5, 0.25], ["P", "4e", 0, 0, 0.1219]], "relaxed_in": "r²SCAN", "starting_structure": "a calculated one from the Materials Project"}, "values": {"plasma_frequency_eV": 2.45, "rms_fermi_velocity_1e5_m_per_s": 3.52, "resistivity_times_mean_free_path_1e-16_ohm_m2": 30.9, "lowest_plasma_frequency_eV": 0.94, "highest_plasma_frequency_eV": 2.92, "resistivity_times_mean_free_path_along_best_axis_1e-16_ohm_m2": 21.8, "resistivity_times_mean_free_path_along_worst_axis_1e-16_ohm_m2": 189}, "ground_state": {"method": "r²SCAN", "program": "dft", "energy_above_hull_meV_per_atom": 0, "magnetic_order": "none"}, "notes_on_the_results": {"notes": ["The plasma frequency is 2.92 eV in the ab plane and 0.94 along c, with a root mean square of 2.45. On their own k-mesh, these sums have 0.31 states per eV and atom at the Fermi level.", "The resistivity times λ is 21.8 × 10⁻¹⁶ Ω m² in the ab plane and 189 along c, with a harmonic mean of 30.9."]}, "run_times": {"this_property": ["r²SCAN single point with band energies (13 atoms, 200 k-points, bands at 45 k-points): 33 s on 4 vCPUs (AMD EPYC).", "r²SCAN single point with band energies, 4 runs (13 atoms, 200 k-points): from 16 s (bands at 106 k-points) to 38 s (bands at 320 k-points) on 16 vCPUs (AMD EPYC), summing to 2.0 min.", "BoltzTraP2, band interpolation and Boltzmann transport, 3 runs (13 atoms, 10 bands): from 3 s (45 irreducible k-points) to 4 s (245 irreducible k-points) on 4 vCPUs (AMD EPYC), summing to 10 s.", "Together these used 35 vCPU-minutes."]}}